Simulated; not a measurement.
{"material": "amorphous Ge₂₁As₁₈Te₄₇Se₁₄", "nominal_atomic_percent": {"As": 18.0, "Ge": 21.0, "Se": 14.0, "Te": 47.0}, "how_its_cells_were_made": "A learned potential (a NEP) cooled 6 melts of about 100 atoms (starting temperature 1200 K) at 0.7 K/ps, under 0.3 GPa, and another, PET-MAD, annealed them. VASP, in r²SCAN+rVV10 without spin, then relaxed each glass's atoms and volume at 0 K. The melts were cooled under a load, which was chosen to bring six trial glasses near their measured densities. So fast a quench leaves more disorder than a real glass has, and the composition may really crystallise or unmix.", "cells": 6, "density": {"method": "The volume that VASP's r²SCAN+rVV10 gave after the learned potential's quench.", "known_error": "It was about 4% under the measured density in 32 chalcogenide glasses and films.", "g_per_cm3": 5.11}, "thermal_conductivity": {"method": "Calculated by the harmonic theory of Allen and Feldman, in r²SCAN+rVV10 without spin, by our plane-wave PAW DFT code. That relaxed each cell's atoms again at its volume, to 0.003 eV/Å, and found its force constants by perturbation theory, at 300 eV and Γ. They were interpolated to 4×4×4 wavevectors, with the long-ranged forces of the Born charges. Those forces are left out in cells 1, 3 and 5, where the filled and empty levels at that k-point, which may be a defect's, lie within 0.5 eV, and the levels there are smeared by 0.05 eV. A mode's diffusivity sums its couplings to the others by the heat flux, and we gave that sum's delta function a Gaussian's standard deviation of 0.32 meV, which is four spacings of the lower half of the modes. The modes have Bose–Einstein statistics, and the structure is frozen at every temperature. Anharmonicity, the long free paths of sound waves, any electrons' heat and a film's interfaces are left out.", "known_error": "It usually reads low, and it failed its check on changes. For about 35 chalcogenide glasses and films at room temperature, it gave a median of about 0.75 of the measured value, and 0.6 to 1.15 for eight in ten. Most bulk selenides read about 0.7, as did Ge₂Sb₂Te₅, the best-measured film, while one laboratory's films and two Te-rich glasses mostly read high. It followed the changes among bulk Ge–Ga–Se glasses, but among like tellurides it did worse than assuming none. Other temperatures are unchecked, and many such glasses soften or crystallise below 600 K.", "numerical_tests": "In tests on about ten chalcogenide cells, another k-point moved the value at 300 K by up to 4%, and the recommended 500 eV by about 1% at most. Leaving out the Born charges' forces lowered it by 2 to 6%. VASP's force constants, with our own sum, gave 7% more in one cell. Twice the atoms moved GeSe₂'s by −1 ± 3%.", "at_300_k_w_per_m_k": 0.13, "its_standard_error_over_the_cells": 0.003, "by_cell_at_300_k_w_per_m_k": {"1": 0.115, "2": 0.13, "3": 0.135, "4": 0.135, "5": 0.131, "6": 0.135}, "thermal_diffusivity_at_300_k_mm2_per_s": 0.106, "by_temperature_w_per_m_k": {"100 K": 0.122, "150 K": 0.127, "200 K": 0.129, "250 K": 0.13, "300 K": 0.13, "400 K": 0.131, "500 K": 0.131, "600 K": 0.131}}, "minimum_thermal_conductivity": {"method": "Cahill and Pohl's formula, for comparison, with the speeds of sound from Voigt's averages of VASP's r²SCAN+rVV10 elastic constants. For those a learned potential proposed how the ions follow a strain.", "known_error": "It reads high. For about 35 chalcogenides, the value at 300 K was a median 1.3 times the measured one, and 1.1 to 2.1 for eight in ten. Such cells' Young's moduli average about 14% under the measured ones, so the speeds are probably a little low.", "longitudinal_and_transverse_speeds_km_per_s": [2.29, 1.26], "at_300_k_w_per_m_k": 0.26, "at_high_temperature_w_per_m_k": 0.26}, "thermodynamics": {"method": "Our harmonic sums over the same r²SCAN+rVV10 modes of our DFT code, at constant volume.", "known_error": "They weren't checked against measurements. They leave out anharmonicity, expansion, the glass transition and the configurational entropy.", "heat_capacity_j_per_g_k": {"100 K": 0.188, "150 K": 0.217, "200 K": 0.23, "250 K": 0.237, "300 K": 0.24, "400 K": 0.245, "500 K": 0.246, "600 K": 0.248}, "vibrational_entropy_at_300_k_j_per_k_and_mole_of_atoms": 44.8, "zero_point_energy_mev_per_atom": 22.8}, "vibrations": {"method": "Our sums over the same harmonic r²SCAN+rVV10 modes and Allen–Feldman diffusivities of our DFT code, with the cells pooled. A participation ratio is 1 where all atoms share a mode's energy equally.", "known_error": "They weren't checked against measurements. In four cells of various glasses, VASP's wavenumbers agreed within about 5 cm⁻¹ (root mean square). So small a cell describes the lowest band poorly, and overstates a localised mode's participation ratio.", "columns": ["per cent of the modes", "their mean diffusivity in mm²/s", "per cent of the conductivity at 300 K", "their mean participation ratio at Γ", "per cent of the infrared intensity at Γ, by the Born charges of cells 2, 4 and 6"], "by_wavenumber_per_cm": {"0 to 20": [2.7, 0.477, 12.8, 0.35, 0.6], "20 to 40": [10.4, 0.261, 26.7, 0.41, 2.3], "40 to 60": [13.8, 0.187, 25.2, 0.43, 4.5], "60 to 80": [13.6, 0.136, 17.9, 0.43, 6.9], "80 to 100": [10.8, 0.087, 9.2, 0.38, 7.1], "100 to 120": [5.5, 0.045, 2.4, 0.23, 4.8], "120 to 140": [4.1, 0.019, 0.7, 0.13, 6.7], "140 to 160": [4.9, 0.018, 0.8, 0.1, 6.6], "160 to 180": [5.3, 0.015, 0.8, 0.1, 9.2], "180 to 200": [6.8, 0.016, 1.0, 0.09, 9.4], "200 to 220": [7.0, 0.016, 1.0, 0.11, 11.4], "220 to 240": [6.2, 0.016, 0.9, 0.1, 14.3], "240 to 260": [4.5, 0.011, 0.4, 0.08, 8.5], "260 to 280": [3.1, 0.006, 0.2, 0.06, 5.1], "280 to 300": [1.2, 0.004, 0.0, 0.05, 2.1], "300 to 320": [0.2, 0.0, 0.0, 0.04, 0.3]}}, "dielectric_response": {"method": "Perturbation theory in r²SCAN+rVV10 by our DFT code, on one shifted k-point, with the ions' part from the harmonic modes at Γ. One soft mode can dominate that part in a cell, so these are medians over cells 2, 4 and 6.", "known_error": "These weren't checked against measurements, and defect levels in a quenched cell's gap can inflate them. In 99 chalcogenide cells the electronic constant was a median 6% above that of a method in VASP, and the static one 9%. In cells 2, 4 and 6, the program warned that the k-points may be too few for this response.", "electronic_dielectric_constant": 14.1, "static_dielectric_constant": 24.5, "mean_born_charges_e": {"As": 0.75, "Ge": 2.21, "Se": -1.75, "Te": -0.75}}, "run_times": ["r²SCAN+rVV10 relaxation, perturbation theory and Allen–Feldman sums in our DFT code, 3 runs (100 atoms): 1,157 to 2,798 s each on 16 vCPUs (AMD EPYC).", "r²SCAN+rVV10 relaxation, perturbation theory with a field and Allen–Feldman sums in our DFT code, 3 runs (100 atoms): 1,158 to 2,793 s each on 16 vCPUs (AMD EPYC)."]}